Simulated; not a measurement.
{"series": "Guests put into the same voids of amorphous Ru₃₇Ta₃₇N₂₆, in which only the guest changes", "guest": "Pd", "host": "amorphous Ru₃₇Ta₃₇N₂₆", "what": "One extra Pd atom, put in turn into each cell's roomiest void and the roomiest that lies 4.5 Å or more from that, and the lowest way that was found out of the place in which it comes to rest. That can be the site of a host atom, which it has pushed away. These are single hops, often uphill or with neighbours moving too, and not a path across the film.", "method": "Plane-wave PAW DFT in our DFT code, in neutral cells at the host's own lattice, with a Gaussian smearing of 0.1 eV and no vibrational terms. r²SCAN relaxed the atoms to about 0.025 eV/Å, and ran climbing-image elastic bands to 0.06, at the one k-point (¼, ¼, ¼) and without the program's default test that a top has only one unstable direction. Its energies are single points with a search for lower electronic states, on a shifted 2×2×2 mesh, with a smooth cutoff centred on 510 eV, and are extrapolated to no smearing. PBEsol and RPBE have the same structures, scaled to the host's volume in that functional, with no relaxation or search of their own, so a very low barrier can come out negative. They start from r²SCAN's state, or for a foreign guest from V to Ni afresh, with a moment on it.", "search": "The learned potential PET-MAD-S 1.6 let the guest fall, up to six times, to any lower state that it found within 2 Å or behind a barrier under 0.3 eV. It then pulled it in up to 16 directions until it rested in a well 2 Å or more away, and relaxed up to six of those paths. r²SCAN ran up to four of the lowest. From r²SCAN's start, another learned potential then made bands to up to 32 points around the guest, and r²SCAN ran up to three of the lowest. Where r²SCAN met a lower start, both searches proposed again from there, for up to six rounds in all. r²SCAN's lowest band from the last start that moves the guest 1.8 Å or more is given, with any that ends in a well preferred. In 3 of the voids a like guest's result pointed to a much lower path or site, so its path, or its whole structure with this guest in its place, was tried too, with more rounds from any lower start. ", "definitions": "The solution energy is the cell's with the guest, less the host's and that of an atom of the guest's element. Where the host relaxed to a lower state once the guest was taken out, that state is the reference (host_settled_by_eV). The barrier is the path's top over its start, and the top over the element is the sum of those two. Any settling of the glass along the path counts in its top and end. An element's reference is its crystal, relaxed in each functional: face-centred cubic Pd (μB an atom: 0.4 in r²SCAN, 0.2 in PBEsol, 0.4 in RPBE, though the real metal is no magnet). A rate is (kT/h) exp(−barrier/kT), with that prefactor assumed, for a guest that is already at the start. It ignores the hop back, and so is no rate of diffusion. Neighbours lie within 0.45 Å of the sum of the two covalent radii. Charges and volumes are Bader's, and are null where the program warned of unstable basins at or beside the guest, and for Be, whose charges proved erratic. Moments are Hirshfeld's, and in a host that is otherwise no magnet a small one on the cell alone may be an artefact. atoms_near lists those within 3.6 Å of the guest, by their x, y and z from it in Å. band is at the one k-point, and gives each image's distance of the guest from its start in Å, and its energy in eV. Of the other bands, an unfinished one was usually stopped as too high, so its top is no saddle, and one to no well ends under 0.05 eV below its top. band's_warnings are the program's own codes. estimated_change_at_a_relaxed_volume_eV comes from the pressures and the bulk modulus, and isn't included in any value.", "lab_check": "This missed its check. It rests on three loose measurements of Cu's activation energy, with a mark of 25% on average. The last probably includes the energy of solution, and our mean top over the element is 58% under it. We found no value that we could use for amorphous Ta–N, Ta–Si–N, Ti–Si–N, W–N or a carbide. In 32 scored cases in metallic glasses the same barrier was on average 53% off, and too low in all. So these single hops' barriers and rates shouldn't be taken for those of long-range diffusion. No solution energy was checked.", "known_errors": "Sites differ, so in nitrides and carbides a case's mean solution energy has a standard error of about 0.24 eV (34% of its typical size), and its mean barrier one of 0.23 eV (18%). In other hosts those are 0.16 eV (26%) and 0.18 eV (16%). A missed path leaves a barrier too high, and a missed site leaves a solution energy too high and usually its barrier too low. A settling of the glass that no run exposed counts as binding, and leaves a solution energy too low. The later rounds of the search lowered the first round's top by over 0.1 eV in 161 of 791 voids. In 5% of hops the motion across the top is chiefly the host's, so the barrier of the guest's own step may differ. In 15 cases, a search twice as hard from another seed moved 90 solution energies by a mean of 0.24 eV (31% of their mean size): 22 down and 14 up by over 0.1 eV, and at worst by 2.0. It moved 88 barriers by a mean of 0.29 eV (22% of their mean size): 22 down and 24 up by over 0.1 eV, and at worst by 2.5. It moved those 15 cases' mean barriers by a mean of 0.16 eV (12% of their mean size). Going from the one k-point to the mesh moved 1309 barriers of voids and vacancies by a mean of 0.05 eV (5% of their mean size), and a 3×3×3 mesh then moved 16 voids' barriers by a mean of 0.02 eV (1% of their mean size). VASP's r²SCAN, on the same structures, differed from 23 barriers by a mean of 0.005 eV (0.5% of their mean size). The test of a top's order left 13 voids' barriers unchanged, 12 of them in metallic glasses. Three more, in trial cells of nitrides, gave no comparison, as the repeat found a lower start. No larger cell was tried.", "the_host": {"cells": "3 periodic cells with no surface, chosen from four or five for a low energy and no strong Bragg peak, though so small a cell can be partly ordered or demixed. Learned potentials quenched them from the melt (NEP89, under 1 GPa, at about 40 and 100 K/ps), with springs to keep hot anions from pairing. The learned PET-MAD-S 1.6 annealed each briefly and kept whichever of 540 or more local disturbances, swaps of unlike atoms among them, lowered it, and r²SCAN relaxed it to about zero stress. Such a glass can still settle further, and a deposited film can be more porous, less pure or crystalline.", "atoms_in_a_cell": {"N": 28, "Ru": 40, "Ta": 40}, "in_r²SCAN_without_spin": {"density_g_cm3": 13.24, "one_cell's_rough_bulk_modulus_GPa": 230, "states_at_the_Fermi_level_per_eV_and_atom": 0.48, "mean_Bader_charges_e": {"N": -1.59, "Ru": -0.57, "Ta": 1.68}}}, "over_the_voids": {"solution_energy_eV": {"count": 6, "mean": {"r²SCAN": 0.86, "PBEsol": 0.62, "RPBE": 0.81}, "r²SCAN's_range": [0.08, 1.77], "r²SCAN's_standard_error": 0.24, "methods'_agreement_beyond_0.05_eV": {"on_each_member's_sign": {"agree": 5, "disagree": 1}, "on_each_pair's_order": {"agree": 14, "disagree": 1}}}, "barrier_eV": {"count": 6, "mean": {"r²SCAN": 1.64, "PBEsol": 1.58, "RPBE": 1.54}, "r²SCAN's_range": [1.17, 2.62], "r²SCAN's_standard_error": 0.22, "methods'_agreement_beyond_0.05_eV": {"on_each_member's_sign": {"agree": 6, "disagree": 0}, "on_each_pair's_order": {"agree": 11, "disagree": 3, "too_close_to_tell": 1}}}, "top_over_the_element_eV": {"count": 6, "mean": {"r²SCAN": 2.5, "PBEsol": 2.2, "RPBE": 2.35}, "r²SCAN's_range": [1.58, 3.52], "r²SCAN's_standard_error": 0.28, "methods'_agreement_beyond_0.05_eV": {"on_each_member's_sign": {"agree": 6, "disagree": 0}, "on_each_pair's_order": {"agree": 13, "disagree": 0, "too_close_to_tell": 2}}}}, "voids": [{"cell": 1, "solution_energy_eV": {"r²SCAN": 0.87, "PBEsol": 0.19, "RPBE": 0.74}, "barrier_eV": {"r²SCAN": 1.17, "PBEsol": 1.29, "RPBE": 0.9}, "top_over_the_element_eV": {"r²SCAN": 2.03, "PBEsol": 1.48, "RPBE": 1.65}, "end_over_start_eV": {"r²SCAN": 0.63, "PBEsol": 0.92, "RPBE": 0.55}, "log10_of_the_hop's_rate_per_s": {"100 °C": {"r²SCAN": -2.9, "PBEsol": -4.6, "RPBE": 0.7, "spread": 5.3}, "400 °C": {"r²SCAN": 4.4, "PBEsol": 3.5, "RPBE": 6.4, "spread": 2.9}}, "in_r²SCAN": {"start's_distance_from_the_void_Å": 0.9, "at_the_start": {"neighbours": {"Ru": {"count": 5, "shortest_Å": 2.63, "mean_Å": 2.71}, "Ta": {"count": 4, "shortest_Å": 2.55, "mean_Å": 2.77}}, "charge_e": -0.57, "volume_Å³": 16.3, "moment_μB": 0.0, "atoms_near": "Ta 0.34 -2.53 -0.06; N -1.34 2.17 -0.03; Ta -0.94 1.47 1.93; Ru 0.41 2.29 -1.24; Ru 1.05 -0.18 2.42; Ru -0.97 -1.15 -2.22; Ru -2.69 -0.10 -0.31; N 1.98 -1.80 -0.96; Ta 1.80 -0.06 -2.25; Ru -1.61 -1.74 1.66; N -0.09 0.64 -2.88; Ta 2.98 -0.48 0.40; N 1.06 1.99 2.09; N -1.41 -2.86 -1.16"}, "host_atoms_displaced_over_1_Å_at_the_start": {"N": 1}, "rise_in_the_cell's_pressure_on_insertion_GPa": 1.21, "estimated_change_at_a_relaxed_volume_eV": {"solution_energy": -0.02, "barrier": -0.14}, "at_the_top": {"neighbours": {"Ru": {"count": 4, "shortest_Å": 2.62, "mean_Å": 2.86}, "Ta": {"count": 5, "shortest_Å": 2.44, "mean_Å": 2.87}}, "charge_e": -0.82, "volume_Å³": 18.8, "moment_μB": 0.0, "atoms_near": "Ta -0.84 2.13 0.84; Ta -0.02 -2.09 -1.34; Ru 1.67 0.83 1.85; Ru -2.08 -1.55 0.67; Ta 2.63 0.23 -0.73; Ru 2.18 -1.56 1.10; N 1.61 -1.22 -2.11; N -1.67 2.51 -1.04; N 1.01 -3.02 0.22; Ta -1.47 -0.42 2.85; Ru -2.94 0.36 -1.32; N 1.10 2.87 1.20; Ru 0.01 2.56 -2.23; Ta -0.14 -2.87 1.92; N -2.31 1.42 2.29"}, "moving_most_across_the_top": "the guest", "at_the_end": {"neighbours": {"Ru": {"count": 5, "shortest_Å": 2.59, "mean_Å": 2.73}, "Ta": {"count": 5, "shortest_Å": 2.58, "mean_Å": 2.74}}, "charge_e": -1.0, "volume_Å³": 18.8, "moment_μB": 0.0}, "jump_Å": 2.35, "neighbours_left_behind": 4, "other_atoms_that_moved_over_1_Å": ["Ru 2.1", "N 1.0"], "band": [[0.0, 0.0], [0.1, 0.25], [0.1, 0.23], [0.1, 0.32], [0.4, 0.53], [0.7, 0.8], [1.3, 1.19], [1.9, 1.03], [2.3, 0.78], [2.3, 0.5], [2.4, 0.65]], "band's_warnings": ["neb_end_point"], "other_bands'_tops_eV": ["1.19", "1.47", "1.84", "2.26 (unfinished)", "3.51 (unfinished)", "4.24 (unfinished)"], "moved_with_spin": false, "rise_in_the_cell's_pressure_from_start_to_top_GPa": 1.82}}, {"cell": 1, "solution_energy_eV": {"r²SCAN": 1.77, "PBEsol": 1.58, "RPBE": 1.65}, "barrier_eV": {"r²SCAN": 1.74, "PBEsol": 1.58, "RPBE": 1.5}, "top_over_the_element_eV": {"r²SCAN": 3.52, "PBEsol": 3.16, "RPBE": 3.15}, "end_over_start_eV": {"r²SCAN": 0.84, "PBEsol": 0.74, "RPBE": 0.55}, "log10_of_the_hop's_rate_per_s": {"100 °C": {"r²SCAN": -10.6, "PBEsol": -8.4, "RPBE": -7.4, "spread": 3.2}, "400 °C": {"r²SCAN": 0.1, "PBEsol": 1.3, "RPBE": 1.9, "spread": 1.8}}, "in_r²SCAN": {"start's_distance_from_the_void_Å": 0.6, "at_the_start": {"neighbours": {"N": {"count": 1, "shortest_Å": 2.15, "mean_Å": 2.15}, "Ru": {"count": 2, "shortest_Å": 2.87, "mean_Å": 2.93}, "Ta": {"count": 7, "shortest_Å": 2.52, "mean_Å": 2.75}}, "charge_e": -0.76, "volume_Å³": 16.7, "moment_μB": 0.0, "atoms_near": "N 0.84 -1.93 -0.45; Ta -0.54 1.54 1.92; Ta 2.42 -0.87 0.51; Ta -2.55 0.58 -0.62; Ta -0.20 2.46 -1.21; Ta 1.03 -0.94 -2.37; N 0.48 1.00 -2.54; Ru 2.01 1.74 1.07; Ta -1.92 -1.36 1.72; N -2.44 0.84 1.44; Ru 2.26 1.21 -1.56; Ta -1.00 -2.66 -0.95; N -0.09 -1.21 2.75; N -1.16 -1.39 -2.63; N -1.92 1.58 -2.31; N -1.08 -3.23 1.11"}, "host_atoms_displaced_over_1_Å_at_the_start": {"N": 1}, "rise_in_the_cell's_pressure_on_insertion_GPa": 2.58, "estimated_change_at_a_relaxed_volume_eV": {"solution_energy": -0.12, "barrier": -0.08}, "at_the_top": {"neighbours": {"N": {"count": 1, "shortest_Å": 2.16, "mean_Å": 2.16}, "Ru": {"count": 4, "shortest_Å": 2.58, "mean_Å": 2.74}, "Ta": {"count": 6, "shortest_Å": 2.48, "mean_Å": 2.94}}, "charge_e": -0.54, "volume_Å³": 16.7, "moment_μB": 0.0, "atoms_near": "N 0.76 -0.32 -1.99; Ta -0.87 2.20 -0.77; Ru 2.39 -0.16 -0.95; Ru 1.94 0.19 1.72; Ta -0.68 -0.51 2.53; Ru -2.31 1.06 1.05; Ta -2.39 -1.37 -0.59; N -2.01 -0.03 -2.08; N -2.33 -1.08 1.39; Ta 0.79 -2.27 -1.79; Ru 0.41 2.48 1.70; Ta 2.02 -2.31 0.99; N 0.51 -3.35 0.04; Ta 2.30 2.53 -0.12; N 0.69 3.25 -1.22"}, "moving_most_across_the_top": "Ta, 2.5 Å from the guest", "at_the_end": {"neighbours": {"N": {"count": 1, "shortest_Å": 2.08, "mean_Å": 2.08}, "Ru": {"count": 5, "shortest_Å": 2.58, "mean_Å": 2.75}, "Ta": {"count": 5, "shortest_Å": 2.65, "mean_Å": 3.02}}, "charge_e": -0.36, "volume_Å³": 16.6, "moment_μB": 0.0}, "jump_Å": 2.37, "neighbours_left_behind": 4, "other_atoms_that_moved_over_1_Å": ["Ta 2.3", "N 1.5"], "band": [[0.0, 0.0], [0.1, 0.14], [0.1, 0.22], [0.2, 0.27], [0.5, 0.3], [0.9, 0.72], [1.3, 1.43], [1.7, 1.69], [2.0, 1.33], [2.2, 1.03], [2.4, 0.86]], "other_bands'_tops_eV": ["2.25 (unfinished)", "2.26 (unfinished)", "2.41 (unfinished)", "3.01 (unfinished)"], "moved_with_spin": false, "rise_in_the_cell's_pressure_from_start_to_top_GPa": 0.74}}, {"cell": 2, "solution_energy_eV": {"r²SCAN": 0.08, "PBEsol": -0.15, "RPBE": 0.1}, "barrier_eV": {"r²SCAN": 1.5, "PBEsol": 1.44, "RPBE": 1.57}, "top_over_the_element_eV": {"r²SCAN": 1.58, "PBEsol": 1.29, "RPBE": 1.68}, "end_over_start_eV": {"r²SCAN": 0.78, "PBEsol": 0.65, "RPBE": 0.88}, "log10_of_the_hop's_rate_per_s": {"100 °C": {"r²SCAN": -7.3, "PBEsol": -6.6, "RPBE": -8.3, "spread": 1.7}, "400 °C": {"r²SCAN": 1.9, "PBEsol": 2.4, "RPBE": 1.4, "spread": 1.0}}, "in_r²SCAN": {"start's_distance_from_the_void_Å": 1.3, "at_the_start": {"neighbours": {"N": {"count": 1, "shortest_Å": 2.26, "mean_Å": 2.26}, "Ru": {"count": 1, "shortest_Å": 2.96, "mean_Å": 2.96}, "Ta": {"count": 6, "shortest_Å": 2.65, "mean_Å": 2.83}}, "charge_e": -0.52, "volume_Å³": 19.6, "moment_μB": 0.0}, "host_atoms_displaced_over_1_Å_at_the_start": {}, "rise_in_the_cell's_pressure_on_insertion_GPa": 0.71, "estimated_change_at_a_relaxed_volume_eV": {"solution_energy": -0.01, "barrier": -0.03}, "at_the_top": {"neighbours": {"N": {"count": 2, "shortest_Å": 2.01, "mean_Å": 2.07}, "Ru": {"count": 1, "shortest_Å": 3.0, "mean_Å": 3.0}, "Ta": {"count": 6, "shortest_Å": 2.62, "mean_Å": 2.89}}, "charge_e": -0.06, "volume_Å³": 17.4, "moment_μB": 0.0}, "moving_most_across_the_top": "the guest", "at_the_end": {"neighbours": {"N": {"count": 2, "shortest_Å": 2.03, "mean_Å": 2.05}, "Ru": {"count": 1, "shortest_Å": 2.69, "mean_Å": 2.69}, "Ta": {"count": 7, "shortest_Å": 2.69, "mean_Å": 2.89}}, "charge_e": -0.14, "volume_Å³": 16.1, "moment_μB": 0.0}, "jump_Å": 3.51, "neighbours_left_behind": 6, "other_atoms_that_moved_over_1_Å": [], "band": [[0.0, 0.0], [0.4, 0.06], [0.8, 0.32], [1.3, 0.84], [1.8, 1.05], [2.3, 1.26], [2.8, 1.52], [3.2, 1.12], [3.5, 0.81]], "other_bands'_tops_eV": ["1.52"], "proposed_paths_that_gave_no_band": 1, "moved_with_spin": false, "rise_in_the_cell's_pressure_from_start_to_top_GPa": 0.68}}, {"cell": 2, "solution_energy_eV": {"r²SCAN": 1.08, "PBEsol": 1.0, "RPBE": 1.0}, "barrier_eV": {"r²SCAN": 1.2, "PBEsol": 0.98, "RPBE": 1.27}, "top_over_the_element_eV": {"r²SCAN": 2.29, "PBEsol": 1.97, "RPBE": 2.27}, "end_over_start_eV": {"r²SCAN": 0.89, "PBEsol": 0.72, "RPBE": 1.01}, "log10_of_the_hop's_rate_per_s": {"100 °C": {"r²SCAN": -3.3, "PBEsol": -0.3, "RPBE": -4.2, "spread": 3.9}, "400 °C": {"r²SCAN": 4.1, "PBEsol": 5.8, "RPBE": 3.7, "spread": 2.1}}, "in_r²SCAN": {"start's_distance_from_the_void_Å": 2.2, "at_the_start": {"neighbours": {"N": {"count": 2, "shortest_Å": 2.28, "mean_Å": 2.34}, "Ru": {"count": 2, "shortest_Å": 2.76, "mean_Å": 2.82}, "Ta": {"count": 7, "shortest_Å": 2.55, "mean_Å": 2.93}}, "charge_e": -0.42, "volume_Å³": 16.6, "moment_μB": 0.0, "atoms_near": "N 1.75 0.08 1.46; N -0.49 1.80 1.51; Ta 1.76 -0.64 -1.74; Ta -0.07 -2.60 -0.17; Ta -2.28 1.28 0.32; Ru -1.73 -1.20 1.79; Ta 0.10 0.33 2.74; N -1.09 2.27 -1.26; Ru -2.53 -1.15 -0.75; Ta -1.24 0.51 -2.65; N 0.73 0.74 -2.83; N 2.06 -2.27 -0.37; Ru -0.58 -2.30 -2.51; Ta 3.03 1.54 0.83; Ta -0.34 3.48 0.21; N -0.18 -1.77 3.04; N 1.72 3.11 0.47"}, "host_atoms_displaced_over_1_Å_at_the_start": {"N": 1}, "rise_in_the_cell's_pressure_on_insertion_GPa": 2.77, "estimated_change_at_a_relaxed_volume_eV": {"solution_energy": -0.16, "barrier": 0.11}, "at_the_top": {"neighbours": {"N": {"count": 3, "shortest_Å": 2.0, "mean_Å": 2.16}, "Ta": {"count": 7, "shortest_Å": 2.52, "mean_Å": 2.83}}, "charge_e": -0.05, "volume_Å³": 15.1, "moment_μB": 0.0}, "moving_most_across_the_top": "N, 2.0 Å from the guest", "at_the_end": {"neighbours": {"N": {"count": 4, "shortest_Å": 2.11, "mean_Å": 2.25}, "Ru": {"count": 1, "shortest_Å": 3.04, "mean_Å": 3.04}, "Ta": {"count": 7, "shortest_Å": 2.67, "mean_Å": 2.9}}, "charge_e": 0.09, "volume_Å³": 14.8, "moment_μB": 0.0}, "jump_Å": 2.32, "neighbours_left_behind": 7, "other_atoms_that_moved_over_1_Å": ["N 1.2"], "band": [[0.0, 0.0], [0.1, 0.12], [0.5, 0.51], [0.9, 1.21], [1.0, 0.95], [1.2, 0.99], [1.8, 1.03], [2.3, 0.87]], "other_bands'_tops_eV": ["1.49 (unfinished)", "1.50 (unfinished)", "1.64 (unfinished)", "2.00 (unfinished)", "2.70 (unfinished)"], "proposed_paths_that_gave_no_band": 1, "moved_with_spin": false, "rise_in_the_cell's_pressure_from_start_to_top_GPa": -1.2}}, {"cell": 3, "solution_energy_eV": {"r²SCAN": 0.36, "PBEsol": 0.3, "RPBE": 0.49}, "barrier_eV": {"r²SCAN": 2.62, "PBEsol": 2.82, "RPBE": 2.44}, "top_over_the_element_eV": {"r²SCAN": 2.98, "PBEsol": 3.12, "RPBE": 2.93}, "end_over_start_eV": {"r²SCAN": 2.41, "PBEsol": 2.62, "RPBE": 2.18}, "log10_of_the_hop's_rate_per_s": {"100 °C": {"r²SCAN": -22.5, "PBEsol": -25.2, "RPBE": -20.1, "spread": 5.1}, "400 °C": {"r²SCAN": -6.5, "PBEsol": -8.0, "RPBE": -5.1, "spread": 2.9}}, "in_r²SCAN": {"start's_distance_from_the_void_Å": 1.3, "at_the_start": {"neighbours": {"Ru": {"count": 2, "shortest_Å": 3.06, "mean_Å": 3.16}, "Ta": {"count": 8, "shortest_Å": 2.66, "mean_Å": 2.88}}, "charge_e": -0.88, "volume_Å³": 19.0, "moment_μB": 0.0, "atoms_near": "Ta 1.72 -1.44 -1.43; N -2.44 0.87 -0.89; Ta -0.18 -2.13 1.74; Ta 1.29 1.49 1.96; Ta 1.56 1.93 -1.31; N 1.33 -0.58 2.43; Ta -2.71 -0.48 0.68; N 1.46 -2.45 0.47; Ta -1.71 -0.44 -2.31; Ta -1.67 2.39 0.32; N -0.19 2.82 -1.03; N -1.48 -0.79 2.50; Ru -1.59 -2.56 -0.53; N 0.36 -0.95 -3.02; Ru -1.64 1.19 2.56; N 2.84 0.23 -1.80; Ta 2.98 -1.03 1.21"}, "host_atoms_displaced_over_1_Å_at_the_start": {"N": 4}, "rise_in_the_cell's_pressure_on_insertion_GPa": 1.85, "estimated_change_at_a_relaxed_volume_eV": {"solution_energy": -0.06, "barrier": -0.31}, "at_the_top": {"neighbours": {"N": {"count": 1, "shortest_Å": 2.34, "mean_Å": 2.34}, "Ru": {"count": 3, "shortest_Å": 2.77, "mean_Å": 2.86}, "Ta": {"count": 4, "shortest_Å": 2.43, "mean_Å": 2.58}}, "charge_e": -0.74, "volume_Å³": 19.5, "moment_μB": 0.0, "atoms_near": "N 1.02 -0.40 -2.07; Ta -0.25 1.45 -1.94; Ta -0.88 0.64 2.21; Ta 1.03 -2.03 1.10; Ru 1.05 2.56 0.14; N -0.66 -1.49 2.31; Ru 2.04 0.75 1.82; Ta 0.04 -2.26 -1.80; Ru 2.67 0.67 -1.10; N -2.03 1.92 -1.30; N -0.45 -3.27 0.19; N 1.83 -2.73 -0.77"}, "moving_most_across_the_top": "the guest", "at_the_end": {"neighbours": {"N": {"count": 1, "shortest_Å": 2.15, "mean_Å": 2.15}, "Ru": {"count": 4, "shortest_Å": 2.57, "mean_Å": 2.78}, "Ta": {"count": 5, "shortest_Å": 2.46, "mean_Å": 2.84}}, "charge_e": -0.76, "volume_Å³": 18.7, "moment_μB": 0.0}, "jump_Å": 2.96, "neighbours_left_behind": 6, "other_atoms_that_moved_over_1_Å": ["Ru 1.6"], "band": [[0.0, 0.0], [0.1, 0.29], [0.1, 0.32], [0.1, 0.66], [0.1, 0.67], [0.3, 0.98], [0.9, 1.86], [1.6, 2.53], [2.1, 2.68], [2.7, 2.6], [3.0, 2.53]], "other_bands'_tops_eV": ["3.24", "2.96 (unfinished)", "3.53 (unfinished)", "2.84 (unfinished)"], "moved_with_spin": false, "rise_in_the_cell's_pressure_from_start_to_top_GPa": 2.58}}, {"cell": 3, "solution_energy_eV": {"r²SCAN": 0.99, "PBEsol": 0.81, "RPBE": 0.89}, "barrier_eV": {"r²SCAN": 1.64, "RPBE": 1.55}, "top_over_the_element_eV": {"r²SCAN": 2.63, "PBEsol": 2.19, "RPBE": 2.44}, "end_over_start_eV": {"r²SCAN": 1.57, "PBEsol": 1.71, "RPBE": 1.52}, "log10_of_the_hop's_rate_per_s": {"100 °C": {"r²SCAN": -9.2, "PBEsol": -5.7, "RPBE": -8.1, "spread": 3.5}, "400 °C": {"r²SCAN": 0.9, "PBEsol": 2.8, "RPBE": 1.5, "spread": 1.9}}, "in_r²SCAN": {"start's_distance_from_the_void_Å": 0.6, "at_the_start": {"neighbours": {"Ru": {"count": 2, "shortest_Å": 2.51, "mean_Å": 2.55}, "Ta": {"count": 7, "shortest_Å": 2.51, "mean_Å": 2.76}}, "charge_e": -1.05, "volume_Å³": 16.9, "moment_μB": 0.0, "atoms_near": "Ta -0.76 1.65 1.73; Ru 0.56 1.68 -1.79; Ta 1.57 -0.48 1.97; Ta -0.81 -0.91 -2.27; Ru 0.21 -2.56 0.29; Ta 2.36 -0.85 -1.14; N -2.47 0.30 1.33; Ta -2.24 -1.67 0.40; Ta -2.49 1.39 -0.53; N 2.87 0.39 0.40; N -2.56 -0.51 -1.33; N -0.23 -0.07 3.04; Ta 2.17 2.34 0.49; N -1.49 2.13 -2.21; N 0.68 3.37 -0.56; N -1.63 3.11 0.45"}, "host_atoms_displaced_over_1_Å_at_the_start": {"N": 1}, "rise_in_the_cell's_pressure_on_insertion_GPa": 2.9, "estimated_change_at_a_relaxed_volume_eV": {"solution_energy": -0.16, "barrier": 0.04}, "at_the_top": {"neighbours": {"N": {"count": 1, "shortest_Å": 2.15, "mean_Å": 2.15}, "Ru": {"count": 3, "shortest_Å": 2.47, "mean_Å": 2.92}, "Ta": {"count": 7, "shortest_Å": 2.56, "mean_Å": 2.87}}, "charge_e": -0.81, "volume_Å³": 17.3, "moment_μB": 0.0, "atoms_near": "N -1.82 0.86 0.75; Ru 0.97 -2.26 -0.03; Ta 0.11 -0.45 -2.52; Ta -0.15 2.28 1.16; Ta -2.40 -0.88 -0.76; Ta 2.15 0.15 1.56; Ta -1.83 1.95 -1.13; N 0.53 0.94 2.74; Ru 1.15 1.92 -1.99; N -1.82 0.24 -2.47; Ru 0.12 -2.05 2.56; Ta -1.54 0.56 2.93; Ta 3.01 -0.39 -1.51; N 3.38 0.90 -0.04"}, "moving_most_across_the_top": "the guest", "at_the_end": {"neighbours": {"N": {"count": 2, "shortest_Å": 2.15, "mean_Å": 2.17}, "Ru": {"count": 4, "shortest_Å": 2.49, "mean_Å": 2.78}, "Ta": {"count": 5, "shortest_Å": 2.66, "mean_Å": 2.79}}, "charge_e": -0.41, "volume_Å³": 15.5, "moment_μB": 0.0}, "jump_Å": 2.8, "neighbours_left_behind": 5, "other_atoms_that_moved_over_1_Å": ["Ru 1.1"], "band": [[0.0, 0.0], [0.2, 0.47], [0.9, 1.58], [2.0, 0.72], [2.0, 1.35], [2.5, 1.52], [2.8, 1.52]], "band's_warnings": ["neb_end_point"], "other_bands'_tops_eV": ["1.58", "1.73 (unfinished)", "3.22 (unfinished)"], "moved_with_spin": false, "rise_in_the_cell's_pressure_from_start_to_top_GPa": -0.39}}], "run_times": ["a search for paths on the learned potential PET-MAD-S 1.6 (109 atoms): 3,640 s on 16 vCPUs (AMD EPYC).", "r²SCAN relaxations and elastic bands in our DFT code, for a guest in a void, 18 runs (109 atoms): 19 to 164 s each on one H100.", "searches for saddles and their ends with a learned potential, and not DFT, 6 runs (109 atoms): 29 to 212 s each on one shared H100.", "searches for lower electronic states, and single points in r²SCAN, PBEsol and RPBE, in our DFT code, 7 runs (108 to 109 atoms): 48 to 162 s each on one H100.", "a search for paths on the learned potential PET-MAD-S 1.6 (109 atoms): 3,387 s on 4 vCPUs (AMD EPYC).", "r²SCAN relaxation of an element's crystal in our DFT code (1 atoms): 9 s on 8 vCPUs (AMD EPYC).", "PBEsol relaxation of an element's crystal in our DFT code (1 atoms): 9 s on 8 vCPUs (AMD EPYC).", "RPBE relaxation of an element's crystal in our DFT code (1 atoms): 8 s on 8 vCPUs (AMD EPYC).", "searches for lower electronic states, and single points in r²SCAN, PBEsol and RPBE, in our DFT code, 2 runs (108 atoms): 45 to 55 s each on one H200."]}